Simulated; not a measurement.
{"material": "amorphous Si₄₀As₂₀Se₄₀", "family": "selector and phase-change alloys", "design": {"base": "As", "second": "Se", "second_percent": 40, "third": "Si", "third_percent": 40, "fourth": null, "fourth_percent": 0}, "nominal_atomic_percent": {"As": 20.0, "Se": 40.0, "Si": 40.0}, "method": "One cell of this glass, which learned potentials quenched from the melt and DFT then relaxed. One cell's values scatter about the glass's. The melts were cooled under a load, which was chosen to bring six trial glasses near their measured densities. So fast a quench leaves more disorder than a real glass has, and the composition may really crystallise or unmix. VASP then calculated the cells in r²SCAN+rVV10 at one k-point, without spin. A cell counts as relaxed if no force is over 0.15 eV/Å. A learned potential proposes how the ions follow a strain or a field, and directions in which it slides are pinned. That can leave one cell's modulus a fifth too high. The moduli are Voigt's averages, an upper bound. Neighbours are counted within 0.4 Å of the sum of their covalent radii but not across four-membered rings, and their means are over the atoms. The mean bond length averages each kind of bond's median. The formation energy is from the elements' crystals and molecules, whose runs had their own cutoff and k-meshes, with no correction. The electrons' responses are plain r²SCAN's. The spectrum is of independent electrons on a finer mesh, with the empty bands raised by HSE06's shift. Tauc's line is fitted where α is 100,000 to 400,000 per cm. The index is at 1550 nm, from that spectrum alone. The index leaves out the defects' absorption, below the Tauc gap or under 0.25 eV in r²SCAN. A nearly gapless cell's index can be a fifth from the others'.", "check_against_measurements": {"summary": "Against measurements on chalcogenide films and glasses, this method's mean error, and its root-mean-square error in a change, were: density 3% low and 4% (32 cases, and 1 with no value); Young's modulus 14% low and 20% (32 cases); index 7% high and 11% (18 cases); dielectric constant κ 4% high and 24% (8 cases, and 2 with no value); Tauc gap 22% low and 29% (27 cases). Over amorphous materials of all sorts, they were 1% high and 2% for 50 bond lengths, and 1% high and 13% for 53 coordination numbers. Between like materials the Tauc gap did no better than predicting no change. There were too few cases to judge dielectric constant κ. No formation energy or thermal conductivity was compared.", "properties": {"density": {"bar": "met", "least_change_taken_as_resolved": "10%"}, "Young's modulus": {"bar": "missed, with an error in a change of 20%, against a bar of 13% and 44% for predicting no change", "least_change_taken_as_resolved": "22%"}, "refractive index": {"bar": "missed, with an error in a change of 11%, against a bar of 3.5% and 22% for predicting no change", "least_change_taken_as_resolved": "13%"}, "mean bond length": {"bar": "missed, with an error in a change of 2.7% among films, against a bar of 2% and 22% for predicting no change", "least_change_taken_as_resolved": "4%"}, "mean coordination number": {"bar": "missed, with an error in a change of 13% (15% among films), against a bar of 10% and 69% for predicting no change", "least_change_taken_as_resolved": "17%"}}, "failed": {"Tauc gap, between like materials": "an error in a change of 29%, against a bar of 9% and 24% for predicting no change"}}, "atoms_in_the_cell": {"As": 20, "Se": 40, "Si": 40}, "density_g_per_cm3": 3.526, "youngs_modulus_gpa": 28.759, "mean_coordination": 3.0, "mean_bond_length_angstrom": 2.349, "formation_energy_ev_per_atom": -0.184, "static_dielectric_constant": 9.235, "refractive_index": 2.651, "tauc_gap_ev": 1.832, "bulk_modulus_gpa": 17.702, "shear_modulus_gpa": 11.698, "electronic_dielectric_constant": 6.915, "hse06_gap_between_levels_at_gamma_ev": 0.812, "failures": [], "structure_from_the_learned_potential": {"cubic_cell_side_angstrom": 13.93, "positions_angstrom": {"As": [[4.561, 2.43, 0.614], [3.77, 2.022, 4.104], [7.404, 11.111, 12.287], [3.793, 0.886, 6.327], [6.586, 7.8, 10.072], [5.975, 13.158, 11.762], [9.22, 1.079, 12.48], [2.17, 0.177, 3.53], [11.557, 10.09, 3.912], [12.737, 1.573, 11.734], [3.705, 10.212, 10.639], [2.555, 1.862, 9.871], [4.209, 10.344, 8.224], [8.982, 13.733, 7.383], [10.923, 13.057, 6.1], [10.569, 0.708, 4.223], [1.148, 3.835, 6.637], [13.398, 11.814, 3.561], [1.607, 13.726, 5.895], [3.631, 7.376, 6.706]], "Se": [[0.744, 8.207, 9.369], [6.51, 12.683, 4.655], [2.674, 13.474, 12.839], [6.646, 4.0, 11.663], [8.748, 6.808, 13.23], [7.162, 2.123, 5.152], [0.584, 10.26, 2.097], [4.633, 6.011, 0.461], [12.32, 7.071, 0.336], [10.814, 10.053, 12.67], [11.164, 7.893, 6.939], [6.218, 11.571, 8.631], [7.714, 5.993, 6.475], [2.798, 13.47, 9.158], [12.044, 3.479, 1.425], [10.037, 4.32, 10.549], [8.055, 0.722, 1.65], [4.796, 4.139, 7.586], [0.077, 4.472, 10.032], [1.727, 8.122, 13.089], [13.267, 11.029, 7.38], [10.155, 3.475, 7.147], [6.9, 7.277, 3.026], [3.437, 5.069, 11.255], [11.385, 12.884, 10.482], [3.232, 7.872, 3.045], [0.354, 7.911, 5.198], [12.69, 2.037, 4.513], [12.885, 13.396, 1.741], [1.375, 3.425, 13.497], [4.755, 12.72, 1.508], [6.046, 9.548, 13.487], [7.258, 1.821, 9.161], [13.009, 1.02, 8.161], [0.31, 11.208, 11.198], [9.543, 4.16, 3.542], [2.92, 10.745, 5.015], [8.231, 11.239, 1.877], [1.387, 4.815, 2.87], [11.247, 7.269, 10.575]], "Si": [[6.425, 5.636, 4.578], [9.723, 4.776, 12.786], [3.633, 6.943, 12.553], [9.443, 9.46, 7.015], [9.873, 11.048, 5.286], [4.214, 8.843, 4.896], [7.308, 10.077, 10.074], [9.53, 1.762, 8.551], [9.435, 12.687, 9.478], [7.909, 0.244, 10.68], [3.76, 12.623, 11.027], [10.763, 7.779, 12.743], [2.535, 3.965, 4.686], [1.622, 9.265, 3.842], [5.079, 8.559, 11.683], [0.159, 1.118, 2.76], [7.39, 8.277, 6.604], [3.009, 2.711, 7.627], [1.568, 9.338, 11.14], [13.411, 3.802, 12.171], [0.36, 3.161, 1.594], [7.845, 10.893, 4.111], [6.564, 8.959, 4.545], [9.373, 10.377, 9.17], [4.293, 5.345, 5.635], [4.752, 0.199, 13.646], [11.917, 4.923, 13.595], [7.278, 3.722, 3.498], [8.116, 3.133, 13.211], [0.256, 1.676, 6.329], [13.231, 10.036, 9.468], [5.459, 8.293, 7.981], [4.814, 4.238, 12.925], [0.145, 2.169, 9.851], [6.812, 12.945, 2.421], [10.566, 2.039, 10.73], [6.887, 2.691, 1.309], [9.4, 2.568, 5.183], [12.627, 9.317, 5.908], [11.138, 9.57, 10.431]]}}, "structure_relaxed_by_dft": {"cubic_cell_side_angstrom": 13.963, "positions_angstrom": {"As": [[4.514, 2.638, 0.732], [3.772, 1.986, 4.13], [7.783, 10.576, 12.254], [3.836, 0.875, 6.379], [6.53, 7.625, 10.03], [6.2, 13.043, 12.206], [9.25, 1.097, 12.532], [2.152, 0.143, 3.604], [11.493, 10.182, 3.852], [12.725, 1.381, 11.71], [3.929, 10.368, 10.658], [2.591, 1.851, 9.912], [4.33, 10.427, 8.213], [8.871, 13.788, 7.44], [10.841, 13.077, 6.186], [10.544, 0.719, 4.328], [1.169, 3.811, 6.687], [13.331, 11.901, 3.616], [1.632, 13.736, 5.993], [3.637, 7.378, 6.692]], "Se": [[0.955, 8.325, 9.328], [6.345, 12.73, 4.663], [2.681, 13.677, 12.788], [6.579, 4.053, 11.727], [8.939, 6.875, 13.17], [7.129, 2.204, 5.172], [0.56, 10.397, 2.148], [4.555, 6.182, 0.47], [12.577, 6.903, 0.064], [11.271, 9.989, 12.595], [11.081, 7.89, 6.776], [6.493, 11.364, 8.528], [7.708, 6.043, 6.452], [3.134, 13.544, 9.218], [12.06, 3.486, 1.548], [10.088, 4.306, 10.606], [8.004, 0.771, 1.711], [4.789, 4.174, 7.636], [0.05, 4.358, 10.156], [1.763, 8.439, 13.053], [13.309, 11.019, 7.213], [10.062, 3.49, 7.267], [6.786, 7.347, 3.057], [3.327, 5.131, 11.371], [11.417, 12.809, 10.403], [3.188, 7.935, 3.033], [0.22, 7.867, 5.079], [12.695, 2.031, 4.59], [12.814, 13.48, 1.821], [1.34, 3.233, 13.598], [4.616, 13.043, 1.505], [6.052, 9.478, 13.491], [7.207, 1.758, 9.33], [12.972, 1.028, 8.17], [0.445, 11.435, 10.936], [9.568, 4.205, 3.654], [2.795, 10.715, 5.139], [8.076, 11.329, 1.878], [1.415, 4.805, 2.911], [11.328, 7.306, 10.362]], "Si": [[6.397, 5.655, 4.569], [9.738, 4.76, 12.845], [3.564, 7.076, 12.57], [9.41, 9.501, 7.006], [9.813, 11.103, 5.282], [4.167, 8.884, 4.901], [7.467, 9.802, 10.118], [9.459, 1.744, 8.644], [9.374, 12.684, 9.536], [7.848, 0.131, 10.838], [4.072, 12.788, 11.19], [11.007, 7.733, 12.578], [2.544, 3.942, 4.726], [1.552, 9.284, 3.859], [5.114, 8.557, 11.674], [0.132, 1.11, 2.853], [7.351, 8.316, 6.618], [3.023, 2.697, 7.669], [1.736, 9.576, 11.047], [13.415, 3.581, 12.253], [0.352, 3.134, 1.675], [7.746, 10.995, 4.118], [6.508, 9.041, 4.581], [9.465, 10.363, 9.171], [4.3, 5.339, 5.659], [4.731, 0.484, 13.605], [11.945, 4.764, 13.635], [7.306, 3.778, 3.48], [8.083, 3.131, 13.216], [0.258, 1.661, 6.383], [13.408, 10.102, 9.338], [5.437, 8.287, 7.998], [4.763, 4.37, 13.031], [0.15, 2.062, 9.878], [6.659, 13.059, 2.421], [10.566, 2.039, 10.768], [6.87, 2.753, 1.313], [9.369, 2.599, 5.279], [12.576, 9.312, 5.819], [11.342, 9.618, 10.318]]}}, "run_times": ["melt and quench on a learned NEP in LAMMPS, and an anneal on PET-MAD-S 1.6, 6 runs (100 atoms): 1,420 to 1,557 s each on 4 vCPUs (AMD EPYC).", "r²SCAN+rVV10 relaxation in VASP, 6 runs (100 atoms): 250 to 1,049 s each on 16 vCPUs (AMD EPYC, Intel Xeon).", "r²SCAN response to a field in VASP, 4 runs (100 atoms): 1,556 to 4,089 s each on 16 vCPUs (AMD EPYC, Intel Xeon).", "r²SCAN+rVV10 force constants in VASP, 4 runs (100 atoms): 486 to 772 s each on 16 vCPUs (AMD EPYC).", "r²SCAN+rVV10 elastic constants in VASP, 6 runs (100 atoms): 947 to 1,293 s each on 16 vCPUs (AMD EPYC).", "HSE06 levels in VASP, 4 runs (100 atoms): 107 to 353 s each on 16 vCPUs (AMD EPYC, Intel Xeon).", "r²SCAN optical spectrum in VASP, 4 runs (100 atoms): 385 to 647 s each on 16 vCPUs (AMD EPYC)."]}